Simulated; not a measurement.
{"material": "amorphous SiO₂/largely crystalline HfO₂ with an oxide layer of 50% Ga and 50% Yb", "family": "dipole layers between amorphous silica and largely crystalline hafnia", "design": {"dopant": "Ga", "codopant": "Yb", "share": 50}, "added_cations_1e14_per_cm2": {"Ga": 3.63, "Yb": 3.63}, "method": "Learned potentials made this structure. NEP89 quenched the two films, and PET-MAD relaxed them, and then, with every mass set to 25 u, melted the middle of the stack at 5000 K, held it at 3200 K for 4.5 ps, cooled it to 1400 K in 9 ps and then to 100 K, and relaxed it. r²SCAN in VASP at 420 eV (PAW, Γ point, dipole correction) then relaxed it for up to 12 steps, towards 0.12 eV/Å. Atoms tagged 0 stayed where the potentials put them, and those tagged 2 moved as one body. A threshold shift is the vacuum step of a blank, which is the same stack with a layer of HfO₂, less this stack's. The learned potential is poor for open 4f shells, so it melted Lu in place of Yb, and only the DFT relaxation tells the two apart. There Yb is trivalent, with its 4f electrons held in the core, so their levels are left out of the gap. Our DFT code has no PAW file of Eu, Gd or Yb with 4f in the core, so VASP calculated these cells. The undoped ones are our DFT code's.", "check_against_measurements": "This method missed its check: for six elements, differences between mean shifts were 0.32 V off, where 0.25 was allowed and predicting no change gives 0.44. That supports a large change's direction, and not its size. The other quantities are unchecked. No measured shift was compared for Ga. No measured shift was compared for Yb.", "limits": "There is no silicon channel, gate metal or fixed charge, and the layer was put at the interface by hand. The potentials have no explicit long-range electrostatics. PET-MAD's energies favour large dipoles more than r²SCAN's do, so it probably exaggerates differences between layers. The slab's free faces can set its gap. The melt's height is fixed by an assumed volume for each oxide, which the added thickness mostly repeats.", "note": "This is one small glass. Its step scatters from glass to glass by 0.6 to 1.2 V, depending on the layer, so only the mean of many is a prediction. A state's shares are of its weight inside VASP's PAW spheres, and another division would give other shares.", "zero_of_the_shifts": "The blank only adds HfO₂ to HfO₂, which should shift nothing, yet its vacuum step lies 0.26 ± 0.05 V from that of the stack with no layer, for an unknown cause. So the zero of these shifts is unsure by about that much, and those from the blank were mostly more negative than the measured ones.", "threshold_shift_of_all_cells_V": {"mean": 0.029, "standard_error": 0.077, "cells": 128, "mean_from_the_stack_with_no_layer": 0.294}, "r2SCAN": {"vacuum_step_hafnia_less_silica_eV": -2.637, "slab_gap_eV": 3.029, "highest_filled_state_shares": {"Si": 0.01, "O": 0.97, "Hf": 0.0, "Ga": 0.01, "Yb": 0.01}, "lowest_empty_state_shares": {"Si": 0.0, "O": 0.15, "Hf": 0.82, "Ga": 0.03, "Yb": 0.0}, "threshold_shift_V": 0.545, "largest_force_left_eV_per_angstrom": 0.213, "dopants": {"Ga": {"effective_coordination_number": 4.16, "oxygen_bond_angstrom": 1.882, "share_of_its_oxygens_on_Si": 0.22, "share_of_its_oxygens_on_Hf": 0.72}, "Yb": {"effective_coordination_number": 4.88, "oxygen_bond_angstrom": 2.17, "share_of_its_oxygens_on_Si": 0.63, "share_of_its_oxygens_on_Hf": 0.32}}, "Si_O_Si_bridges": 41, "oxygens_on_one_Si": 14, "O_O_bonds": 0}, "structure_from_the_learned_potentials": {"cell_angstrom": [10.5, 10.5, 29.0], "elements": "Si O Si Si Si O O O O Si O O Si O O O O O Si O O Si O O Si Si O Si O Si O O O O Si O O Si O Si O O O Si Si O Si Si Si O Si O O O Si O O O O O O O O Si O O O O O Si O O O Hf Hf Hf Hf Hf Hf O Hf O Hf O O O O O Hf Hf O O O O Hf O O O Hf O O O O O Hf O O O O Hf Hf Hf Hf O O O O O O O O Hf O Hf O O O Hf O O O O Hf O O O O Hf O Hf O O Hf O O Ga O O Yb Ga Yb Ga O O Ga O O O Yb Yb O O O O", "tags": "11110110001110111110001100100110001001000111100100111100011001000011011112122121111121212221122221111212121121221211221111211221112211222222122211111111111111111111", "positions_angstrom": [[7.474, 3.378, 13.117], [10.226, 9.173, 12.636], [9.456, 7.977, 11.938], [2.496, 7.635, 9.514], [8.864, 7.868, 6.406], [0.098, 1.372, 11.493], [1.818, 6.885, 10.76], [5.533, 2.681, 6.744], [7.373, 4.471, 6.104], [2.384, 2.802, 8.96], [2.957, 10.18, 12.346], [9.388, 3.577, 10.224], [2.836, 7.314, 14.828], [10.433, 10.126, 8.635], [5.075, 0.017, 10.724], [8.637, 1.187, 9.798], [9.281, 8.084, 10.308], [3.196, 1.556, 9.612], [8.031, 7.458, 9.461], [9.747, 3.645, 5.455], [7.304, 3.575, 8.548], [9.928, 2.061, 5.835], [8.004, 7.538, 12.528], [3.504, 5.937, 15.323], [4.35, 5.27, 8.864], [6.373, 3.944, 7.254], [3.164, 8.98, 10.055], [0.784, 9.171, 7.623], [3.167, 4.187, 8.745], [1.353, 6.388, 12.218], [1.759, 4.857, 12.36], [6.188, 0.344, 5.725], [8.029, 0.079, 7.57], [1.421, 7.861, 8.308], [2.142, 3.392, 11.841], [2.064, 2.247, 7.496], [4.922, 0.519, 8.078], [5.19, 3.59, 11.078], [10.311, 8.581, 6.486], [8.949, 4.845, 6.237], [3.718, 6.763, 8.943], [10.269, 6.577, 12.328], [6.956, 9.244, 14.66], [8.592, 4.419, 9.122], [4.732, 1.08, 9.59], [1.906, 10.106, 6.939], [2.13, 1.106, 6.363], [9.308, 2.099, 10.976], [5.07, 1.144, 6.578], [5.334, 5.141, 7.595], [5.37, 2.284, 15.072], [4.89, 8.326, 12.127], [5.565, 2.423, 10.042], [8.076, 5.808, 9.796], [7.746, 10.481, 5.965], [3.649, 1.097, 5.779], [9.071, 6.394, 5.732], [5.108, 5.052, 10.292], [1.909, 7.924, 16.05], [9.815, 1.931, 7.464], [0.899, 1.515, 5.364], [5.768, 5.594, 17.615], [9.45, 4.824, 7.794], [9.256, 0.728, 8.403], [8.181, 7.773, 7.892], [7.981, 8.925, 5.525], [3.859, 8.569, 14.669], [3.779, 3.308, 11.766], [8.751, 1.072, 5.248], [3.993, 9.485, 11.375], [6.606, 7.85, 10.009], [1.54, 3.212, 10.314], [8.796, 8.915, 20.052], [6.984, 9.114, 23.323], [1.698, 7.419, 17.965], [8.734, 6.53, 22.224], [5.232, 1.278, 22.222], [3.338, 4.921, 19.725], [5.232, 6.527, 22.225], [5.636, 3.101, 16.482], [6.886, 5.321, 19.387], [2.936, 0.96, 17.871], [5.786, 2.139, 18.34], [4.235, 3.578, 18.559], [1.731, 10.408, 23.693], [7.484, 1.45, 17.343], [10.487, 5.121, 21.745], [10.025, 3.492, 18.429], [10.484, 9.116, 23.324], [1.732, 6.528, 22.229], [10.48, 10.37, 21.74], [1.705, 0.801, 20.047], [8.461, 6.763, 16.475], [3.481, 10.365, 21.738], [10.483, 3.864, 23.326], [6.984, 2.391, 21.934], [1.731, 2.714, 23.749], [5.114, 6.055, 20.124], [6.784, 10.066, 16.46], [1.743, 3.687, 19.674], [8.772, 5.956, 19.952], [8.734, 7.965, 23.751], [5.277, 0.22, 17.905], [5.232, 10.406, 23.694], [5.029, 7.505, 18.288], [10.484, 7.646, 21.934], [1.996, 0.667, 15.08], [2.214, 3.364, 16.561], [8.731, 10.407, 23.698], [3.756, 10.453, 19.514], [8.734, 1.278, 22.224], [3.483, 9.114, 23.322], [10.283, 10.316, 19.64], [1.733, 7.968, 23.752], [5.088, 1.367, 20.134], [5.457, 8.522, 16.733], [6.985, 10.364, 21.738], [3.482, 7.64, 21.936], [10.416, 1.048, 18.005], [7.013, 7.42, 18.928], [5.234, 8.938, 19.915], [4.144, 4.561, 16.589], [10.482, 2.398, 21.931], [1.482, 2.269, 18.2], [1.756, 6.314, 20.053], [6.984, 7.641, 21.935], [8.73, 5.156, 23.696], [8.933, 7.66, 18.086], [8.827, 1.189, 20.092], [0.122, 6.186, 17.989], [5.233, 2.714, 23.748], [3.479, 5.113, 21.742], [0.061, 5.002, 19.58], [3.322, 6.056, 17.996], [6.98, 5.115, 21.74], [3.482, 2.391, 21.935], [5.231, 5.156, 23.698], [3.482, 3.863, 23.326], [8.734, 2.715, 23.751], [1.73, 1.28, 22.22], [1.725, 2.473, 13.125], [5.233, 7.965, 23.749], [6.983, 3.862, 23.324], [1.733, 5.157, 23.705], [3.232, 8.749, 18.392], [7.018, 8.999, 20.265], [8.355, 9.392, 17.377], [6.6, 2.41, 14.081], [3.458, 10.068, 16.247], [8.78, 2.132, 18.456], [6.243, 6.632, 11.651], [5.54, 8.373, 13.941], [6.353, 4.082, 12.092], [2.06, 7.18, 13.434], [2.359, 2.434, 14.878], [5.09, 0.732, 15.355], [0.336, 8.733, 18.505], [5.981, 6.585, 13.859], [1.091, 0.236, 12.938], [7.978, 6.519, 14.479], [8.215, 4.55, 13.862], [4.059, 3.186, 14.694], [8.302, 2.339, 12.223], [7.237, 3.397, 19.09]]}, "structure_after_r2SCAN": {"cell_angstrom": [10.5, 10.5, 29.0], "elements": "Si O Si Si Si O O O O Si O O Si O O O O O Si O O Si O O Si Si O Si O Si O O O O Si O O Si O Si O O O Si Si O Si Si Si O Si O O O Si O O O O O O O O Si O O O O O Si O O O Hf Hf Hf Hf Hf Hf O Hf O Hf O O O O O Hf Hf O O O O Hf O O O Hf O O O O O Hf O O O O Hf Hf Hf Hf O O O O O O O O Hf O Hf O O O Hf O O O O Hf O O O O Hf O Hf O O Hf O O Ga O O Yb Ga Yb Ga O O Ga O O O Yb Yb O O O O", "tags": "11110110001110111110001100100110001001000111100100111100011001000011011112122121111121212221122221111212121121221211221111211221112211222222122211111111111111111111", "positions_angstrom": [[7.264, 3.314, 13.204], [10.037, 9.081, 12.728], [9.265, 7.93, 11.953], [2.459, 7.578, 9.516], [8.864, 7.868, 6.406], [-0.098, 1.36, 11.57], [1.799, 6.726, 10.713], [5.533, 2.681, 6.744], [7.373, 4.471, 6.104], [2.384, 2.802, 8.96], [2.856, 10.175, 12.399], [9.284, 3.597, 10.295], [2.489, 7.116, 14.833], [10.433, 10.126, 8.635], [4.98, -0.032, 10.742], [8.575, 1.202, 9.773], [9.057, 8.194, 10.354], [3.189, 1.551, 9.617], [7.915, 7.466, 9.44], [9.747, 3.645, 5.455], [7.304, 3.575, 8.548], [9.928, 2.061, 5.835], [7.834, 7.449, 12.579], [3.187, 5.752, 15.342], [4.35, 5.27, 8.864], [6.373, 3.944, 7.254], [3.028, 8.937, 10.127], [0.784, 9.171, 7.623], [3.167, 4.187, 8.745], [1.166, 6.258, 12.116], [1.467, 4.714, 12.332], [6.188, 0.344, 5.725], [8.029, 0.079, 7.57], [1.421, 7.861, 8.308], [1.991, 3.298, 11.809], [2.064, 2.247, 7.496], [4.922, 0.519, 8.078], [5.078, 3.559, 11.104], [10.311, 8.581, 6.486], [8.949, 4.845, 6.237], [3.718, 6.763, 8.943], [10.096, 6.516, 12.133], [6.642, 9.034, 14.822], [8.575, 4.438, 9.126], [4.716, 1.05, 9.597], [1.906, 10.106, 6.939], [2.13, 1.106, 6.363], [9.138, 2.108, 11.006], [5.07, 1.144, 6.578], [5.334, 5.141, 7.595], [5.089, 2.144, 15.11], [4.74, 8.295, 12.17], [5.536, 2.388, 10.104], [8.054, 5.832, 9.779], [7.746, 10.481, 5.965], [3.649, 1.097, 5.779], [9.071, 6.394, 5.732], [5.076, 5.015, 10.3], [1.455, 7.625, 16.018], [9.815, 1.931, 7.464], [0.899, 1.515, 5.364], [5.27, 5.383, 17.663], [9.45, 4.824, 7.794], [9.256, 0.728, 8.403], [8.181, 7.773, 7.892], [7.981, 8.925, 5.525], [3.501, 8.39, 14.74], [3.634, 3.324, 11.74], [8.751, 1.072, 5.248], [3.876, 9.477, 11.41], [6.442, 7.762, 9.948], [1.446, 3.129, 10.263], [8.312, 8.608, 20.213], [6.428, 8.844, 23.323], [1.204, 7.196, 17.924], [8.178, 6.26, 22.224], [4.676, 1.009, 22.222], [2.811, 4.696, 19.724], [4.676, 6.258, 22.225], [5.237, 2.92, 16.568], [6.341, 5.087, 19.426], [2.365, 0.684, 17.896], [5.284, 1.929, 18.401], [3.787, 3.364, 18.616], [1.175, 10.139, 23.693], [6.966, 1.223, 17.388], [9.931, 4.852, 21.745], [9.524, 3.26, 18.438], [9.928, 8.847, 23.324], [1.176, 6.259, 22.229], [9.924, 10.101, 21.74], [1.131, 0.558, 20.059], [7.967, 6.676, 16.568], [2.925, 10.096, 21.738], [9.928, 3.595, 23.326], [6.428, 2.122, 21.934], [1.175, 2.445, 23.749], [4.559, 5.834, 20.145], [6.363, 9.848, 16.592], [1.235, 3.453, 19.626], [8.255, 5.696, 19.94], [8.178, 7.696, 23.751], [4.71, 0.061, 17.885], [4.676, 10.137, 23.694], [4.518, 7.283, 18.317], [9.928, 7.377, 21.934], [1.655, 0.531, 15.096], [1.828, 3.142, 16.585], [8.175, 10.138, 23.698], [3.208, 10.208, 19.512], [8.178, 1.009, 22.223], [2.928, 8.845, 23.322], [9.713, 10.055, 19.628], [1.177, 7.699, 23.752], [4.536, 1.111, 20.156], [4.998, 8.351, 16.825], [6.429, 10.095, 21.738], [2.926, 7.371, 21.936], [9.884, 0.816, 18.013], [6.484, 7.161, 19.004], [4.721, 8.741, 19.887], [3.717, 4.349, 16.615], [9.927, 2.129, 21.931], [0.958, 2.022, 18.188], [1.224, 6.052, 20.083], [6.428, 7.372, 21.935], [8.174, 4.887, 23.695], [8.449, 7.402, 18.235], [8.264, 0.925, 20.108], [-0.37, 5.96, 18.026], [4.677, 2.445, 23.748], [2.923, 4.844, 21.742], [-0.445, 4.759, 19.588], [2.796, 5.816, 18.003], [6.425, 4.846, 21.74], [2.926, 2.122, 21.934], [4.675, 4.886, 23.698], [2.926, 3.594, 23.325], [8.179, 2.446, 23.751], [1.174, 1.011, 22.22], [1.62, 2.347, 13.083], [4.677, 7.696, 23.749], [6.427, 3.593, 23.323], [1.177, 4.888, 23.705], [2.719, 8.488, 18.421], [6.513, 8.765, 20.249], [7.816, 9.23, 17.738], [6.359, 2.352, 14.173], [3.124, 9.951, 16.238], [8.269, 1.913, 18.482], [6.08, 6.614, 11.632], [5.208, 8.23, 14.016], [6.168, 4.049, 12.193], [1.826, 7.01, 13.386], [2.065, 2.293, 14.863], [4.785, 0.581, 15.354], [-0.165, 8.484, 18.533], [5.727, 6.469, 13.849], [0.922, 0.15, 12.911], [7.688, 6.466, 14.526], [7.995, 4.464, 14.006], [3.77, 3.052, 14.733], [8.098, 2.326, 12.25], [6.742, 3.174, 19.138]]}, "run_times": ["melt and quench of 2 cells with the learned potential PET-MAD, 64 runs (164 atoms): 2,583 to 5,877 s each on 4 vCPUs (AMD EPYC, Intel Xeon).", "r²SCAN relaxation in VASP, 128 runs (164 atoms): 961 to 6,635 s each on 16 vCPUs (AMD EPYC, Intel Xeon).", "HSE06 single point in VASP, 4 runs (164 atoms): 1,147 to 1,885 s each on 16 vCPUs (AMD EPYC, Intel Xeon)."]}